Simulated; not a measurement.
{"fragment": "cyclo[CH2CH2CH2CH2CH2CH2]", "formula": "C6H12", "face": "Rh(111)", "about": "Part of a network of reactions for the thermal atomic layer deposition of Rh on itself. The slab was cut from the crystal at rev-vdW-DF2's lattice (a = 3.811 Å), and is 6.6 Å thick, with its lowest 50% of atoms held. In rev-vdW-DF2's tests of this slab with Cl, CO and an adatom, a finer k-mesh than the energies' moved an energy of adsorption by up to 0.01 eV (0.6%), a wider cell (where the site was the same) by 0.04 eV (2.1%), and more held layers by 0.06 eV (3.0%), where the percentages are of those energies' mean size. The clean slab has no moment in rev-vdW-DF2, but r²SCAN+rVV10 has a magnetic state that is 3 meV an atom lower, which isn't used.", "method": "Plane-wave PAW DFT. rev-vdW-DF2 made the structures and vibrations, from starts that learned potentials proposed, and r²SCAN+rVV10, optB88-vdW and RPBE are single points on those structures. optB88-vdW is close kin to rev-vdW-DF2, so their agreement shows little, and RPBE has no dispersion, so it binds large fragments too weakly. A star marks what is adsorbed. Each fragment is alone in its cell on a clean face, where a film that grows is crowded and rough. Energies are electronic, with no zero-point energy unless they say so. The slab is Rh64, with its lowest 32 atoms held, in a cell of 1.01 nm² by 25 Å, with a dipole correction. Its k-mesh is 2×2 shifted for structures and 3×3 shifted for energies, which are extrapolated from a Gaussian smearing of 0.2 eV. Each energy had a search for lower electronic states. rev-vdW-DF2's also tested for a magnet, and the other methods have spin only where it found one. Free molecules and solids were relaxed in rev-vdW-DF2 too, in cells and meshes of their own, and each method has one cutoff for them and the slab. Atoms count as bonded within 1.22 times the sum of their covalent radii plus 0.1 Å, and hollows of different stacking aren't told apart. Wavenumbers are with the slab held still, so by the reduced mass the stretch of a bond to one of its atoms is too low, by up to about half where that atom is much the lighter.", "search": "The learned potential PET-MAD relaxed 112 starts, which were made by docking it at random sites. It then tried 96 changes to the lowest. Another learned potential relaxed 144 more starts. DFT relaxed 3 of the proposed structures.", "known_errors": ["Against 9 binding energies of H, O and small molecules on Ru, Rh and Ir, derived from measurements, the mean absolute error was 0.33 eV (29% of the mean size) in rev-vdW-DF2, 0.49 (43%) in r²SCAN+rVV10, 0.33 (29%) in optB88-vdW and 0.29 (25%) in RPBE. In rev-vdW-DF2, all of them were too strong. RPBE's error is mostly that of NH₃ and two alkanes, which it binds too weakly or not at all. In rev-vdW-DF2, 7 differences between them of over 0.2 eV (0.61 on average) were 25% off, and 100% had the right sign. So rev-vdW-DF2 missed our pass mark (0.2 eV and 25%, with differences under 50% off and 85% right in sign). Trends between faces are barely tested. No measured case had a halogen, a precursor or a large ligand, or was on Mo or a compound.", "A random 75 early fragments were searched again, about three times as hard and from another seed. In rev-vdW-DF2 that found a state over 0.1 eV lower (3% of a mean formation energy) in 6 of them, by at most 0.8 eV. The larger ones among them had had about 50 to 65 starts on PET-MAD, where later ones have 112."], "adsorption_energy_eV": {"reaction": "cyclo[CH2CH2CH2CH2CH2CH2](g) → cyclo[CH2CH2CH2CH2CH2CH2]*", "rev-vdW-DF2": -0.73, "r²SCAN+rVV10": -0.93, "optB88-vdW": -0.83, "RPBE": 0.38, "range": "1.31 eV, 183% of their mean size (0.20 eV without RPBE)", "signs": "differ, but only by RPBE's"}, "formation_energy_eV": {"reaction": "6 CH4(g) → cyclo[CH2CH2CH2CH2CH2CH2]* + 6 H2(g)", "rev-vdW-DF2": 3.08, "r²SCAN+rVV10": 3.41, "optB88-vdW": 3.0, "RPBE": 5.09, "range": "2.09 eV, 57% of their mean size (0.41 eV without RPBE)", "signs": "agree"}, "desorption": {"about": "Whole, by detailed balance with an ideal gas, assuming that every collision sticks with no barrier, on 15 sites a nm². It may react sooner. The adsorbate's atoms vibrate harmonically on a rigid slab, with imaginary modes and those under 50 cm⁻¹ raised to that, which understates the entropy of what is loosely bound.", "°C": [200, 300, 400], "rev-vdW-DF2_zero_point_change_on_adsorbing_eV": -0.09, "free_energy_of_adsorption_at_10_Pa_eV": {"rev-vdW-DF2": [0.33, 0.56, 0.79], "r²SCAN+rVV10": [0.13, 0.36, 0.59], "optB88-vdW": [0.24, 0.46, 0.69]}, "log10_rate_constant_per_s": {"rev-vdW-DF2": [7.5, 8.8, 9.8], "r²SCAN+rVV10": [5.4, 7.1, 8.3], "optB88-vdW": [6.5, 8.0, 9.0], "range": [2.1, 1.7, 1.5]}, "unbound_at_this_structure_or_too_weakly_bound_for_a_rate_in": ["RPBE"]}, "in_rev-vdW-DF2": {"bonded": "no bond to the slab", "bonds_to_the_slab_Å": "none, and the nearest contact is 2.11 Å", "own_bonds_Å": {"C1–C4": 1.53, "C4–C7": 1.53, "C7–C10": 1.53, "C10–C13": 1.53, "C1–C16": 1.53, "C13–C16": 1.53}, "bader_charge_e": 0.07, "bader_charges_e": {"C1": 0.04, "C4": 0.04, "C7": 0.04, "C10": 0.04, "C13": 0.04, "C16": 0.04}, "work_function_eV": {"clean": 5.43, "with_it": 4.61}, "largest_move_of_a_slab_atom_Å": 0.02, "wavenumbers_cm-1": "38 46 57 90 92 97 238 240 370 425 426 500 747 747 791 850 850 861 862 995 1001 1018 1019 1080 1095 1115 1173 1173 1237 1237 1262 1295 1296 1304 1336 1337 1350 1350 1358 1415 1415 1431 2571 2572 2605 2898 2899 2904 2945 2945 2946 2968 2968 2970", "poses_and_their_eV_above_it_on_the_structures_mesh": [["no bond to the slab", 0.0], ["no bond to the slab", 0.28]], "structure_Å": "C1 0.00 0.00 3.69; H2 -0.89 -0.52 3.28; H3 -0.08 -0.05 4.79; C4 1.27 -0.72 3.25; H5 1.27 -0.77 2.12; H6 1.28 -1.77 3.58; C7 2.54 0.01 3.68; H8 3.43 -0.50 3.28; H9 2.63 -0.04 4.79; C10 2.53 1.47 3.25; H11 3.44 2.00 3.58; H12 2.58 1.50 2.12; C13 1.26 2.21 3.69; H14 1.26 2.30 4.79; H15 1.26 3.24 3.28; C16 0.00 1.46 3.25; H17 -0.91 1.99 3.59; H18 -0.05 1.49 2.13"}, "run_times": ["a search for a fragment's poses with the learned potential PET-MAD (82 atoms): 973 s on 16 vCPUs (AMD EPYC).", "relaxations with a learned potential, and not DFT (82 atoms): 16 s on one shared H100.", "rev-vdW-DF2 relaxation of a slab, 4 runs (64 to 82 atoms): 27 to 348 s each on 16 vCPUs (AMD EPYC).", "rev-vdW-DF2 single point on a slab, with a search for lower electronic states, 3 runs (64 to 82 atoms): 18 to 384 s each on 16 vCPUs (AMD EPYC).", "r²SCAN+rVV10 single point on a slab, with a search for lower electronic states, 2 runs (64 to 82 atoms): 101 to 255 s each on 16 vCPUs (AMD EPYC).", "optB88-vdW single point on a slab, with a search for lower electronic states, 2 runs (64 to 82 atoms): 40 to 109 s each on 16 vCPUs (AMD EPYC).", "RPBE single point on a slab, with a search for lower electronic states, 2 runs (64 to 82 atoms): 29 to 48 s each on 16 vCPUs (AMD EPYC).", "rev-vdW-DF2 force constants of an adsorbate by finite differences in the DFT code, 3 runs (82 atoms): 628 to 1,076 s each on 16 vCPUs (AMD EPYC)."]}